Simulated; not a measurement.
{"material": "amorphous Ge₁₇As₁₃Se₄₃Te₂₇", "family": "infrared chalcogenide glasses", "design": {"base": "Se", "second": "As", "second_percent": 13, "third": "Ge", "third_percent": 17, "fourth": "Te", "fourth_percent": 27}, "nominal_atomic_percent": {"As": 13.0, "Ge": 17.0, "Se": 43.0, "Te": 27.0}, "method": "One cell of this glass, which learned potentials quenched from the melt and DFT then relaxed. One cell's values scatter about the glass's. The melts were cooled under a load, which was chosen to bring six trial glasses near their measured densities. So fast a quench leaves more disorder than a real glass has, and the composition may really crystallise or unmix. VASP then calculated the cells in r²SCAN+rVV10 at one k-point, without spin. A cell counts as relaxed if no force is over 0.15 eV/Å. A learned potential proposes how the ions follow a strain or a field, and directions in which it slides are pinned. That can leave one cell's modulus a fifth too high. The moduli are Voigt's averages, an upper bound. Neighbours are counted within 0.4 Å of the sum of their covalent radii but not across four-membered rings, and their means are over the atoms. The mean bond length averages each kind of bond's median. The formation energy is from the elements' crystals and molecules, whose runs had their own cutoff and k-meshes, with no correction. The electrons' responses are plain r²SCAN's. The spectrum is of independent electrons on a finer mesh, with the empty bands raised by HSE06's shift. Tauc's line is fitted where α is 100,000 to 400,000 per cm. The index is at 1550 nm, from that spectrum alone. The index leaves out the defects' absorption, below the Tauc gap or under 0.25 eV in r²SCAN. A nearly gapless cell's index can be a fifth from the others'.", "check_against_measurements": {"summary": "Against measurements on chalcogenide films and glasses, this method's mean error, and its root-mean-square error in a change, were: density 3% low and 4% (32 cases, and 1 with no value); Young's modulus 14% low and 20% (32 cases); index 7% high and 11% (18 cases); dielectric constant κ 4% high and 24% (8 cases, and 2 with no value); Tauc gap 22% low and 29% (27 cases). Over amorphous materials of all sorts, they were 1% high and 2% for 50 bond lengths, and 1% high and 13% for 53 coordination numbers. Between like materials the Tauc gap did no better than predicting no change. There were too few cases to judge dielectric constant κ. No formation energy or thermal conductivity was compared.", "properties": {"density": {"bar": "met", "least_change_taken_as_resolved": "10%"}, "Young's modulus": {"bar": "missed, with an error in a change of 20%, against a bar of 13% and 44% for predicting no change", "least_change_taken_as_resolved": "22%"}, "refractive index": {"bar": "missed, with an error in a change of 11%, against a bar of 3.5% and 22% for predicting no change", "least_change_taken_as_resolved": "13%"}, "mean bond length": {"bar": "missed, with an error in a change of 2.7% among films, against a bar of 2% and 22% for predicting no change", "least_change_taken_as_resolved": "4%"}, "mean coordination number": {"bar": "missed, with an error in a change of 13% (15% among films), against a bar of 10% and 69% for predicting no change", "least_change_taken_as_resolved": "17%"}}, "failed": {"Tauc gap, between like materials": "an error in a change of 29%, against a bar of 9% and 24% for predicting no change"}}, "atoms_in_the_cell": {"As": 12, "Ge": 17, "Se": 42, "Te": 26}, "density_g_per_cm3": 4.694, "youngs_modulus_gpa": 13.566, "mean_coordination": 2.495, "mean_bond_length_angstrom": 2.491, "formation_energy_ev_per_atom": -0.074, "static_dielectric_constant": 12.44, "refractive_index": 2.983, "tauc_gap_ev": 1.089, "bulk_modulus_gpa": 11.347, "shear_modulus_gpa": 5.214, "electronic_dielectric_constant": 8.475, "hse06_gap_between_levels_at_gamma_ev": 1.41, "failures": [], "structure_from_the_learned_potential": {"cubic_cell_side_angstrom": 14.608, "positions_angstrom": {"As": [[14.275, 2.355, 9.522], [1.154, 12.097, 4.976], [13.061, 14.572, 5.843], [7.363, 0.258, 9.766], [1.805, 10.667, 0.927], [14.393, 9.798, 14.356], [3.877, 1.337, 6.093], [2.789, 13.212, 3.453], [14.304, 3.746, 2.668], [11.871, 8.856, 4.538], [6.896, 1.96, 7.954], [9.087, 6.066, 0.102]], "Ge": [[10.69, 1.59, 8.999], [1.928, 6.693, 8.023], [8.359, 11.509, 14.335], [4.195, 13.684, 10.966], [9.77, 9.297, 2.239], [4.836, 7.686, 10.144], [2.179, 5.496, 11.495], [10.177, 13.03, 6.928], [7.972, 3.413, 2.069], [3.195, 8.003, 3.068], [0.467, 3.407, 13.93], [6.217, 1.198, 3.847], [1.664, 5.366, 5.166], [0.84, 12.438, 11.99], [8.249, 10.521, 5.318], [5.965, 10.528, 11.962], [4.494, 10.466, 5.268]], "Se": [[1.248, 2.456, 1.338], [13.087, 2.293, 13.316], [5.981, 11.622, 14.056], [12.391, 12.311, 6.425], [9.37, 12.017, 8.973], [10.877, 3.911, 8.377], [0.541, 5.957, 9.817], [8.823, 12.79, 4.991], [4.526, 11.53, 3.132], [0.818, 14.285, 6.097], [4.545, 2.183, 8.315], [0.475, 7.197, 6.169], [4.373, 5.383, 10.569], [4.445, 8.715, 12.244], [6.348, 10.631, 6.754], [9.735, 0.762, 6.966], [9.414, 14.574, 0.024], [10.837, 7.292, 2.971], [11.421, 10.749, 3.123], [5.523, 0.337, 1.734], [2.47, 5.75, 2.96], [0.592, 10.079, 12.114], [9.912, 3.898, 0.803], [8.534, 1.73, 3.626], [0.733, 3.213, 4.771], [5.792, 0.749, 11.546], [9.257, 9.296, 14.532], [9.111, 1.554, 10.839], [5.666, 14.358, 5.642], [2.896, 13.312, 12.916], [7.623, 9.605, 3.231], [8.9, 12.864, 1.603], [3.249, 8.585, 8.595], [1.374, 12.951, 1.508], [3.144, 4.937, 6.964], [2.721, 11.304, 6.602], [5.262, 11.768, 10.051], [14.281, 5.643, 14.161], [12.639, 11.389, 14.384], [2.123, 3.223, 12.252], [8.078, 9.647, 11.474], [4.424, 8.105, 5.072]], "Te": [[4.871, 3.259, 4.576], [12.184, 7.739, 12.166], [10.117, 9.194, 6.516], [1.022, 9.439, 3.112], [7.069, 5.649, 3.145], [13.555, 13.552, 13.413], [8.79, 5.757, 5.405], [6.899, 5.58, 13.301], [12.81, 14.309, 3.204], [13.247, 3.527, 7.424], [11.682, 8.553, 9.593], [10.272, 5.743, 12.349], [1.813, 6.912, 13.683], [4.739, 8.323, 1.024], [7.374, 7.945, 9.46], [2.702, 14.582, 9.048], [6.719, 5.733, 7.247], [4.997, 5.491, 0.713], [12.847, 0.145, 9.409], [9.494, 13.014, 12.559], [12.096, 2.282, 2.85], [6.175, 2.427, 0.373], [12.573, 3.573, 11.184], [0.738, 12.609, 9.416], [7.657, 4.093, 9.304], [11.527, 11.261, 10.091]]}}, "structure_relaxed_by_dft": {"cubic_cell_side_angstrom": 14.584, "positions_angstrom": {"As": [[14.241, 2.376, 9.496], [1.176, 12.207, 4.962], [12.961, 0.003, 5.704], [7.34, 0.208, 9.741], [1.921, 10.687, 1.015], [14.476, 9.788, 14.413], [3.907, 1.255, 6.087], [2.85, 13.296, 3.465], [14.318, 3.82, 2.664], [11.79, 8.74, 4.53], [6.894, 1.954, 7.924], [8.999, 6.03, 14.545]], "Ge": [[10.654, 1.559, 9.024], [1.863, 6.709, 8.102], [8.283, 11.515, 14.334], [4.092, 13.722, 10.956], [9.643, 9.246, 2.233], [4.805, 7.663, 10.163], [2.178, 5.448, 11.492], [10.157, 12.981, 6.845], [8.076, 3.414, 2.076], [3.288, 7.988, 3.134], [0.487, 3.365, 13.905], [6.368, 1.198, 3.894], [1.651, 5.411, 5.234], [0.808, 12.501, 12.056], [8.178, 10.501, 5.322], [5.93, 10.55, 11.964], [4.482, 10.517, 5.333]], "Se": [[1.294, 2.506, 1.39], [13.115, 2.171, 13.282], [5.881, 11.621, 14.086], [12.388, 12.323, 6.311], [9.356, 11.833, 8.806], [10.767, 3.907, 8.4], [0.478, 5.885, 9.859], [8.826, 12.735, 4.89], [4.557, 11.589, 3.19], [0.754, 14.411, 6.014], [4.533, 2.146, 8.297], [0.438, 7.233, 6.233], [4.354, 5.337, 10.517], [4.54, 8.632, 12.296], [6.332, 10.739, 6.819], [9.688, 0.729, 6.98], [9.47, 14.568, 14.317], [10.678, 7.199, 2.97], [11.38, 10.619, 3.085], [5.734, 0.237, 1.804], [2.505, 5.756, 3.056], [0.746, 10.136, 12.211], [9.967, 3.936, 0.72], [8.683, 1.801, 3.697], [0.717, 3.264, 4.8], [5.76, 0.766, 11.479], [9.104, 9.268, 14.516], [9.068, 1.467, 10.881], [5.803, 14.339, 5.706], [2.806, 13.509, 12.946], [7.51, 9.589, 3.241], [9.183, 12.932, 1.444], [3.127, 8.618, 8.742], [1.366, 12.952, 1.561], [3.097, 4.957, 7.047], [2.641, 11.27, 6.621], [5.047, 11.727, 10.085], [14.215, 5.587, 14.009], [12.602, 11.251, 14.394], [2.13, 3.157, 12.203], [8.057, 9.758, 11.39], [4.526, 8.151, 5.138]], "Te": [[4.866, 3.186, 4.539], [12.02, 7.881, 12.153], [10.088, 9.164, 6.523], [1.143, 9.456, 3.198], [7.03, 5.651, 3.064], [13.396, 13.482, 13.449], [8.706, 6.006, 5.327], [6.816, 5.375, 13.206], [12.75, 14.333, 3.072], [13.122, 3.535, 7.411], [12.092, 8.573, 9.516], [10.192, 5.809, 12.174], [1.821, 6.819, 13.694], [4.769, 8.199, 1.052], [7.294, 7.935, 9.36], [2.619, 14.521, 8.971], [6.683, 5.711, 7.251], [4.984, 5.243, 0.687], [12.839, 0.122, 9.372], [9.331, 12.803, 12.364], [12.103, 2.359, 2.815], [6.308, 2.32, 0.379], [12.536, 3.51, 11.195], [0.755, 12.492, 9.468], [7.589, 4.082, 9.323], [11.588, 11.244, 9.901]]}}, "run_times": ["melt and quench on a learned NEP in LAMMPS, and an anneal on PET-MAD-S 1.6, 6 runs (97 to 103 atoms): 610 to 1,033 s each on 4 vCPUs (AMD EPYC, Intel Xeon).", "r²SCAN+rVV10 relaxation in VASP, 6 runs (97 to 103 atoms): 513 to 2,252 s each on 16 vCPUs (AMD EPYC, Intel Xeon).", "r²SCAN response to a field in VASP, 4 runs (97 to 103 atoms): 2,709 to 4,899 s each on 16 vCPUs (AMD EPYC).", "r²SCAN+rVV10 force constants in VASP, 4 runs (97 to 103 atoms): 428 to 948 s each on 16 vCPUs (AMD EPYC).", "r²SCAN+rVV10 elastic constants in VASP, 6 runs (97 to 103 atoms): 828 to 1,832 s each on 16 vCPUs (AMD EPYC, Intel Xeon).", "HSE06 levels in VASP, 4 runs (97 to 103 atoms): 203 to 386 s each on 16 vCPUs (AMD EPYC).", "r²SCAN optical spectrum in VASP, 4 runs (97 to 103 atoms): 454 to 1,343 s each on 16 vCPUs (AMD EPYC)."]}